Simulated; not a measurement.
{"formula": "Na2PtH2F8", "space_group": "C2/m", "property": "orbital make-up of the electronic states", "method": {"name": "r²SCAN, with Löwdin's projections of the states", "program": "our DFT code", "known_error": "In our tests on 61 crystals, our DFT code and VASP agreed within 0.05 eV on a centre and 1 point on a share nine times in ten, but another choice of orbitals often changes a share by 10 to 60% of itself, and typically moves a centre by 0.1 eV, or by 0.3 for an early metal's d and 0.7 for a metal's p."}, "notes": ["Our DFT code projects the states on free atoms' orbitals, made orthogonal by Löwdin's method, and our own script averages over energy, so counts and shares are approximate.", "A shell's centre is the mean energy of the middle 80% of its filled states, over all its element's atoms, and its marks are the means around their 10% and 90% points. Its count includes its share of the bonds, so a formally empty shell has one too.", "What a shell has below the lowest energy that is counted, as in the 2s bands of N, O and F, is left out, so its count can be short.", "Energies are from the valence-band top, and states are counted down to −12 eV. A shell may have gaps between its marks, so its centre is a mean and needn't be a level. Weight in a distant band can pull a mark far out, and the centre too.", "The shares of the highest filled and the lowest empty state are means over any states that are degenerate with them. Those within 0.3 eV can differ, since a flatter band nearby can outweigh that state.", "The rest of the states lies in shells that aren't named, such as most elements' outer s, or in no orbital, as between the atoms. Most metals' empty p shells aren't projected on, so their neighbours' counts and shares take in part of that weight.", "These states are calculated without spin–orbit coupling, which would split Pt 5d.", "The remaining notes are on the crystal's structure and ground state.", "In our tests on compounds of Rh, Ir, Pd, Pt or Au with oxygen or a halogen, the gap in r²SCAN was typically 30 to 50% narrower than HSE06's, which may itself be too wide.", "With spin–orbit coupling a gap in r²SCAN is usually too narrow, so it needn't be nearer the real one than the gap without."], "structure": {"cell": {"a": 7.362, "b": 8.111, "c": 5.448, "beta": 114.27}, "sites": [["Na", "4g", 0, 0.268, 0], ["Pt", "2c", 0, 0, 0.5], ["H", "4i", 0.3588, 0, 0.2852], ["F", "4i", 0.1429, 0, 0.2676], ["F", "4i", 0.4712, 0, 0.2399], ["F", "8j", 0.1649, 0.1704, 0.739]], "relaxed_in": "r²SCAN", "starting_structure": "a calculated one, made by putting other elements into a structure from the Materials Project or the Crystallography Open Database and relaxing it with the learned potential PET-OMat"}, "values": {"filled_shells": {"Pt 5d": {"electrons_per_atom": 7.4, "centre_eV": -3.08, "lower_mark_eV": -6.2, "upper_mark_eV": -0.1}, "H 1s": {"electrons_per_atom": 0.3, "centre_eV": -7.23, "lower_mark_eV": -7.6, "upper_mark_eV": -5.8}, "F 2p": {"electrons_per_atom": 5.6, "centre_eV": -3.48, "lower_mark_eV": -6.2, "upper_mark_eV": -1.8}}, "shares_within_0.3_eV_of_the_valence_band_top_percent": {"Pt 5d": 53, "F 2p": 45, "the rest": 2}, "shares_within_0.3_eV_of_the_conduction_band_bottom_percent": {"Pt 5d": 56, "F 2p": 38, "H 1s": 1, "the rest": 5}, "shares_of_the_highest_filled_state_percent": {"Pt 5d": 51, "F 2p": 47, "the rest": 1}, "shares_of_the_lowest_empty_state_percent": {"Pt 5d": 57, "F 2p": 36, "H 1s": 1, "the rest": 6}}, "ground_state": {"method": "r²SCAN", "program": "our DFT code", "energy_above_hull_meV_per_atom": 0, "magnetic_order": "none"}, "run_times": {"this_property": ["Our DFT code, r²SCAN single point with density of states (13 atoms, 5×5×5 k-mesh, 11×11×11 k-mesh for the density of states): 24 s on 16 vCPUs (Intel Xeon)."]}}